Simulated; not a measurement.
{"formula": "Ta5RhIr4", "space_group": "P4/mmm", "property": "Bader charges", "method": {"name": "r²SCAN, with Bader's analysis of the density", "program": "our DFT code", "known_error": "In our tests on over 100 crystals, our DFT code's and VASP's mean charges of an element differed by 0.01 e in the median, and by about 0.3 e at most, in perchlorates, where our DFT code's match a calculation with all the electrons."}, "notes": ["Sites are numbered by element in the order of the structure's list, and are given only where an element's atoms differ by 0.05 e or more.", "A Bader charge is not an oxidation state: in a salt it's usually smaller, and in an alloy it also counts how the atoms share the space.", "Our own script averages the atoms' charges, and gives any maximum of the density on a bond between two like atoms of a non-metal or metalloid to those atoms.", "Electrons between the atoms, as in an electride, count as an atom's unless the density has a maximum there.", "The values leave out spin–orbit coupling."], "structure": {"cell": {"a": 2.867, "c": 19.209}, "sites": [["Ta", "1a", 0, 0, 0], ["Ta", "2g", 0, 0, 0.2005], ["Ta", "2g", 0, 0, 0.4005], ["Rh", "1d", 0.5, 0.5, 0.5], ["Ir", "2h", 0.5, 0.5, 0.1], ["Ir", "2h", 0.5, 0.5, 0.3009]], "relaxed_in": "r²SCAN", "starting_structure": "a calculated one from the Alexandria database"}, "values": {"mean_charges_e": {"Ta": 1.26, "Rh": -1.09, "Ir": -1.3}, "charges_of_unlike_sites_e": {"Ta1": 1.31, "Ta2": 1.3, "Ta3": 1.2}, "mean_basin_volumes_Å3": {"Ta": 13.0, "Rh": 17.5, "Ir": 18.8}}, "ground_state": {"method": "r²SCAN", "program": "our DFT code", "energy_above_hull_meV_per_atom": 18, "magnetic_order": "none"}, "run_times": {"this_property": ["Our DFT code, r²SCAN single point with Bader charges (10 atoms, 576 k-points): 33 s on 4 vCPUs (AMD EPYC)."]}}